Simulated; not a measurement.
{"formula": "Ti6CoRh5", "space_group": "Cmmm", "property": "altermagnetism and spin splitting", "method": {"name": "r²SCAN", "program": "dft", "known_error": "Its classing of a given order agreed with a second analysis for all 137 antiferromagnets in our tests, so it is as sure as the calculated order and structure."}, "notes": ["The remaining notes are on the crystal's structure and ground state.", "r²SCAN puts the magnetic metals Cr, Fe and Co too low in energy beside many of their compounds, so one that has been made can seem unstable, most of all where that element is among its competing phases.", "r²SCAN can give a metal moments that are too large, or that the real one lacks, and can choose the wrong order."], "values": {"is_altermagnet": false, "largest_spin_moment_within_a_sphere_μB": 1.63}, "structure": {"cell": {"a": 4.236, "b": 12.732, "c": 6.467}, "sites": [["Ti", "4k", 0, 0, 0.2427], ["Ti", "8n", 0, 0.3353, 0.2474], ["Co", "2b", 0.5, 0, 0], ["Rh", "2c", 0.5, 0, 0.5], ["Rh", "4i", 0, 0.1665, 0], ["Rh", "4j", 0, 0.1671, 0.5]], "relaxed_in": "r²SCAN", "starting_structure": "a calculated one from the Alexandria database"}, "ground_state": {"method": "r²SCAN", "program": "dft", "energy_above_hull_meV_per_atom": 25, "magnetic_order": "antiferromagnetic"}, "notes_on_the_results": {"notes": ["In the calculated order, spins are opposed in all of the Co–Co pairs at 4.24 Å. The real crystal's pattern can be another.", "It isn't an altermagnet, since a translation takes one spin's atoms to the other's, which makes the two spins' bands the same at every k-point. None of the orders that were searched is one."]}}